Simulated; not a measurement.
{"formula": "GaSnO(BO3)", "space_group": "Pnma", "property": "electric field gradients and quadrupole couplings", "method": {"name": "r²SCAN", "program": "dft", "known_error": "In our tests on 74 crystals, 83 quadrupole couplings of various elements lay typically 10% from the measured ones, and within 25% four times in five, though small ones can be far off."}, "notes": ["The gradients are for atoms at rest. Vzz is the tensor's principal value of largest size. A coupling is the size of eQVzz/h, for the isotope's tabulated quadrupole moment Q (Stone, IAEA, INDC(NDS)-0833, 2021). A site's number counts its element's sites in the structure's order.", "Spin–orbit coupling is left out, which can move the gradients at and beside Sn. In our tests it moved some heavy elements' by next to nothing, and Bi's in Bi₂Se₃ by over half.", "The remaining notes are on the crystal's structure and ground state.", "The gap in r²SCAN is typically 20 to 30% too narrow, by our tests."], "caution": "Some of these results are doubtful; see the notes after them.", "values": {"sites": {"Ga": {"Vzz_1e21_V_per_m2": -7.55, "asymmetry": 0.4, "Vzz_axis": "towards a neighbouring O", "isotope": "69Ga", "quadrupole_coupling_size_MHz": 31.2, "highest_NQR_line_MHz": 16.0}, "Sn": {"Vzz_1e21_V_per_m2": -18.8, "asymmetry": 0.07}, "B": {"Vzz_1e21_V_per_m2": 2.51, "asymmetry": 0.1, "isotope": "11B", "quadrupole_coupling_size_MHz": 2.47, "highest_NQR_line_MHz": 1.24}, "O1": {"Vzz_1e21_V_per_m2": 6.34, "asymmetry": 0.47, "isotope": "17O", "quadrupole_coupling_size_MHz": 3.93, "highest_NQR_line_MHz": 1.13}, "O2": {"Vzz_1e21_V_per_m2": 1.09, "asymmetry": 0.87, "isotope": "17O", "quadrupole_coupling_size_MHz": 0.676, "highest_NQR_line_MHz": 0.182}, "O3": {"Vzz_1e21_V_per_m2": -6.39, "asymmetry": 0.87, "isotope": "17O", "quadrupole_coupling_size_MHz": 3.95, "highest_NQR_line_MHz": 1.07}}}, "structure": {"cell": {"a": 7.317, "b": 5.842, "c": 7.918}, "sites": [["Ga", "4a", 0, 0, 0], ["Sn", "4c", 0.0953, 0.25, 0.3589], ["B", "4c", 0.278, 0.25, 0.7699], ["O", "4c", 0.1655, 0.25, 0.908], ["O", "4c", 0.4018, 0.25, 0.3738], ["O", "8d", 0.1637, 0.5456, 0.2001]], "relaxed_in": "r²SCAN", "starting_structure": "a guess, made by putting other elements into another crystal's structure, and relaxing or resizing it with learned potentials"}, "ground_state": {"method": "r²SCAN", "program": "dft", "energy_above_hull_meV_per_atom": 0, "magnetic_order": "none"}, "notes_on_the_results": {"notes": ["By Löwdin's projections, Ga's p orbital along the axis of Vzz holds 0.45 electrons, and the two across it 0.42 each on average. These counts move charge from anions to cations, so they compare only between sites with like neighbours, and to about 0.03 electron. In our tests an imbalance of under 0.2 electron followed the gradient poorly.", "Where the asymmetry is near 1, Vzz's sign and axis say little."]}, "run_times": {"this_property": ["r²SCAN single point with electric field gradients (28 atoms, 120 k-points): 10 s on 16 vCPUs (AMD EPYC).", "r²SCAN single point (28 atoms, 120 k-points): 12 s on 16 vCPUs (AMD EPYC).", "Together these used 5.9 vCPU-minutes."]}}